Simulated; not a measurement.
{"formula": "La2PtAu2", "space_group": "C2/m", "property": "electric field gradients and quadrupole couplings", "method": {"name": "r²SCAN", "program": "dft", "known_error": "These runs use's own PAW data, which differ from the ground state's."}, "notes": ["The gradients are for atoms at rest. Vzz is the tensor's principal value of largest size. A coupling is the size of eQVzz/h, for the isotope's tabulated quadrupole moment Q (Stone, IAEA, INDC(NDS)-0833, 2021). A site's number counts its element's sites in the structure's order.", "Spin–orbit coupling is left out, which can move the gradients at and beside Pt and Au. In our tests it moved some heavy elements' by next to nothing, and Bi's in Bi₂Se₃ by over half.", "We haven't compared a gradient at Pt with measurement, so the known error doesn't cover it."], "caution": "Some of these results are doubtful; see the notes after them.", "structure": {"cell": {"a": 11.166, "b": 4.144, "c": 11.896, "beta": 113.01}, "sites": [["La", "4i", 0.0368, 0, 0.3498], ["La", "4i", 0.1873, 0, 0.1151], ["Pt", "4i", 0.294, 0, 0.6979], ["Au", "4i", 0.3647, 0, 0.4312], ["Au", "4i", 0.4589, 0, 0.108]], "relaxed_in": "r²SCAN", "starting_structure": "a calculated one from the Alexandria database"}, "values": {"sites": {"La1": {"Vzz_1e21_V_per_m2": 5.09, "asymmetry": 0.04, "isotope": "139La", "quadrupole_coupling_size_MHz": 25.4, "highest_NQR_line_MHz": 5.44}, "La2": {"Vzz_1e21_V_per_m2": 3.95, "asymmetry": 0.86, "isotope": "139La", "quadrupole_coupling_size_MHz": 19.7, "highest_NQR_line_MHz": 3.88}, "Pt": {"Vzz_1e21_V_per_m2": -30.8, "asymmetry": 0.78}, "Au1": {"Vzz_1e21_V_per_m2": 26.5, "asymmetry": 0.73, "Vzz_axis": "at 83° to its shortest bond (to Pt)", "isotope": "197Au", "quadrupole_coupling_size_MHz": 350, "highest_NQR_line_MHz": 190}, "Au2": {"Vzz_1e21_V_per_m2": -24.8, "asymmetry": 0.11, "Vzz_axis": "at 14° to its shortest bond (to Pt)", "isotope": "197Au", "quadrupole_coupling_size_MHz": 328, "highest_NQR_line_MHz": 165}}}, "ground_state": {"method": "r²SCAN", "program": "dft", "energy_above_hull_meV_per_atom": 28, "magnetic_order": "none"}, "notes_on_the_results": {"notes": ["By Löwdin's projections in the DFT code, Au1's d orbitals hold 9.63 electrons, and dxy + dx²−y² − (dxz + dyz)/2 − dz² is −0.01, with z along the axis of Vzz; Au2's d orbitals hold 9.60 electrons, and dxy + dx²−y² − (dxz + dyz)/2 − dz² is +0.02, with z along the axis of Vzz. These counts move charge from anions to cations, so they compare only between sites with like neighbours, and to about 0.03 electron. A positive imbalance makes Vzz more positive, but uneven p orbitals, which aren't counted, often outweigh it.", "The gradient at Pt is what is left of large parts that cancel.", "The gradient at Au1 and Au2 is less sure than the known error says. Those of linear gold(I) were 11 to 38% too small, and those of square-planar gold(III) up to 1.9 mm/s off, most of all where the measured one is near zero.", "At La1, La2 and Pt, a coarser mesh of k-points may change the gradient by up to a quarter, or by 0.04 × 10²¹ V/m² where it is small.", "Where the asymmetry is near 1, Vzz's sign and axis say little."]}, "run_times": {"this_property": ["r²SCAN single point with electric field gradients (10 atoms, 1,800 k-points): 82 s on 16 vCPUs (Intel Xeon).", "r²SCAN single point with electric field gradients on a coarser k-mesh as a check (10 atoms, 800 k-points): 85 s on 4 vCPUs (Intel Xeon).", "r²SCAN single point (10 atoms, 400 k-points): 20 s on 16 vCPUs (AMD EPYC).", "Together these used 33 vCPU-minutes."]}}